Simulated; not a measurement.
{"formula": "Cs2CuAuF8", "space_group": "Immm", "property": "relaxed structure and formation energy", "method": {"name": "r²SCAN", "program": "dft", "known_error": "On oxides and halides in our tests, it missed measured formation enthalpies by 0.07 eV per atom and volumes by 1% on average. Its competing phases and elements may have used any of our builds. Put on one zero, their energies agreed within 0.13 meV per atom in nine of ten, but about one magnetic run in fifty ended in another state."}, "notes": ["A learned potential took the relaxation's first steps, and DFT finished it. No distortion of lower symmetry was looked for, except any that an order of spins or orbitals brings, so the crystal may be unstable against one.", "The values with spin–orbit coupling rest on a further run, with no atom moved. All the others leave it out.", "The hull is built from a list of measured and predicted phases of these elements, in the same method. Most of those were relaxed by a learned potential and then loosely by DFT, which in a few left the potential's cell as it was.", "In our tests the cohesive energies of 22 transition metals missed by 0.4 eV per atom on average, and a compound carries its elements' errors in proportion.", "A label such as F1 counts that element's sites, in the structure's order.", "The formation energy is relative to bcc Cs, fcc Cu, fcc Au and F₂ molecules.", "Our list of phases has no other structure of this formula, so none was compared.", "r²SCAN puts Cu's and Ag's filled d levels too high, so such a compound's gap is typically 1 to 2 eV too narrow, and can close.", "With spin–orbit coupling a gap in r²SCAN is usually too narrow, so it needn't be nearer the real one than the gap without."], "values": {"formation_energy_eV_per_atom": -2.062, "energy_above_hull_meV_per_atom": 26, "cohesive_energy_eV_per_atom": 3.37, "band_gap_eV": 1.76, "gap_is_direct": false, "least_direct_gap_eV": 1.78, "density_g_per_cm3": 5.25, "volume_Å3_per_atom": 17.89, "magnetic_order": "none", "formation_energy_with_spin_orbit_eV_per_atom": -2.072, "band_gap_with_spin_orbit_eV": 1.48, "least_direct_gap_with_spin_orbit_eV": 1.5, "dimensions_of_bonding": 3, "is_polar": false, "nearest_neighbours_Å": {"Cu–F": 1.76, "Au–F": 1.93, "Cs–F": 3.0}, "neighbours": {"Cs": "12 F at 3.00 to 3.32 Å [distorted CsF₁₂ anticuboctahedron]", "Cu": "4 F at 1.76 Å [CuF₄ square]", "Au": "4 F (2 at 1.93 and 2 at 1.94 Å) [AuF₄ square]", "F1": "1 Au at 1.93 Å and 2 Cs at 3.03 Å", "F2": "1 Au at 1.94 Å and 4 Cs (2 at 3.09 and 2 at 3.32 Å)", "F3": "1 Cu at 1.76 Å and 3 Cs (1 at 3.00 and 2 at 3.29 Å)"}, "shortest_distances_of_other_pairs_Å": {"Cs–Cu": 3.83}, "lowest_mixture_of_other_formulas": [{"formula": "CsAuF4", "space_group": "Immm", "share_of_atoms": 0.417, "formation_energy_eV_per_atom": -1.966, "structure_is_from": "the Materials Project"}, {"formula": "CsCu2F6", "space_group": "I4_1/amd", "share_of_atoms": 0.25, "formation_energy_eV_per_atom": -2.14, "structure_is_from": "the Materials Project"}, {"formula": "Cs2CuF5", "space_group": "P4/mmm", "share_of_atoms": 0.222, "formation_energy_eV_per_atom": -2.442, "structure_is_from": "Alexandria"}, {"formula": "CsAuF6", "space_group": "R-3", "share_of_atoms": 0.111, "formation_energy_eV_per_atom": -1.72, "structure_is_from": "our own calculations"}], "energy_above_that_mixture_meV_per_atom": 26}, "structure": {"cell": {"a": 5.336, "b": 6.448, "c": 12.482}, "sites": [["Cs", "4i", 0, 0, 0.2198], ["Cu", "2b", 0, 0.5, 0.5], ["Au", "2d", 0.5, 0, 0.5], ["F", "4g", 0, 0.2011, 0], ["F", "4j", 0.5, 0, 0.3449], ["F", "8l", 0, 0.3098, 0.3994]], "relaxed_in": "r²SCAN", "before_relaxation": {"source": "a calculated one, made by putting other elements into a structure from the Materials Project or the Crystallography Open Database and relaxing it with the learned potential PET-OMat", "space_group": "Immm", "cell": {"a": 5.689, "b": 6.632, "c": 12.529}, "sites": [["Cs", "4i", 0, 0, 0.2229], ["Cu", "2b", 0, 0.5, 0.5], ["Au", "2d", 0.5, 0, 0.5], ["F", "4g", 0, 0.206, 0], ["F", "4j", 0.5, 0, 0.3437], ["F", "8l", 0, 0.3117, 0.3982]]}}, "notes_on_the_results": {"notes": ["No moments survive from a start with parallel spins.", "The band gap is indirect, from Γ to the zone-boundary point k = (0, 0, 1). The least direct gap lies at the zone-boundary point k = (0.5, 0, 0.5). Here k is in the reciprocal axes of the conventional cell."]}, "run_times": {"relaxation_and_ground_state": ["r²SCAN single point, 3 runs (12 atoms): from 7 s (32 k-points) to 16 s (200 k-points) on 4 vCPUs (Intel Xeon), summing to 38 s.", "r²SCAN relaxation (12 atoms, 48 k-points, 5 steps): 16 s on 4 vCPUs (Intel Xeon).", "r²SCAN single point with band energies, 2 runs (12 atoms, 48 k-points): 10 s (bands at 17 k-points) and 28 s (bands at 63 k-points) on 4 vCPUs (Intel Xeon).", "r²SCAN+SOC single point with band energies, 2 runs (12 atoms, 32 k-points): 12 s (bands at 10 k-points) and 14 s (with a search for the band edges over many further k-points) on 16 vCPUs (Intel Xeon).", "Together these used 13 vCPU-minutes."]}}